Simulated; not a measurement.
{"formula": "Co2Al5", "space_group": "P6_3/mmc", "property": "relaxed structure and ground state", "method": {"name": "r²SCAN+rVV10", "program": "dft", "in_general": "The crystal is relaxed with density functional theory in a plane-wave PAW code, using r²SCAN+rVV10, with spin. That is r²SCAN, a meta-GGA functional, with the nonlocal rVV10 term for dispersion forces. DFT starts from a learned potential's guess (PET-MAD or PET-OMat) where that lies near the starting structure, and from the starting structure too where the guess goes far. A few collinear magnetic orders are tried wherever a moment survives, and the relaxation keeps the starting symmetry unless such an order lowers it. All this is at 0 K, for perfectly ordered crystals, without zero-point energy, spin–orbit coupling or a Hubbard U.", "caveats": ["r²SCAN puts the magnetic metals Cr, Fe and Co too low in energy beside many of their compounds, so one that has been made can seem unstable, most of all where that element is among its competing phases. In our tests, the formation energies of CoSb, Co₂P, Zr₂Co, HfCo₂, FeGe, FeSi and Cr₃Si lay about 0.1 to 0.2 eV per atom above measured ones, but those of Pt's alloys with Cr or Fe (CrPt₃, FePt, FePt₃ and Fe₃Pt) lay about as far below."]}, "notes": ["r²SCAN puts the magnetic metals Cr, Fe and Co too low in energy beside many of their compounds, so one that has been made can seem unstable, most of all where that element is among its competing phases. In our tests, the formation energies of CoSb, Co₂P, Zr₂Co, HfCo₂, FeGe, FeSi and Cr₃Si lay about 0.1 to 0.2 eV per atom above measured ones, but those of Pt's alloys with Cr or Fe (CrPt₃, FePt, FePt₃ and Fe₃Pt) lay about as far below."], "values": {"volume_Å3_per_atom": 13.41, "density_g_per_cm3": 4.47, "formation_energy_eV_per_atom": -0.4, "cohesive_energy_eV_per_atom": 4.5, "band_gap_eV": 0.0, "magnetic_order": "none"}, "structure": {"cell": {"a": 7.6, "c": 7.508}, "sites": [["Co", "2c", "1/3", "2/3", 0.25], ["Co", "6h", 0.8733, 0.7466, 0.25], ["Al", "2a", 0, 0, 0], ["Al", "6h", 0.532, 0.064, 0.25], ["Al", "12k", 0.1939, 0.3878, 0.0608]], "relaxed_in": "r²SCAN+rVV10", "starting_structure": "a measured one from the Crystallography Open Database", "before_relaxation": {"space_group": "P6_3/mmc", "cell": {"a": 7.656, "c": 7.539}, "sites": [["Co", "2c", "1/3", "2/3", 0.25], ["Co", "6h", 0.872, 0.744, 0.25], ["Al", "2a", 0, 0, 0], ["Al", "6h", 0.533, 0.066, 0.25], ["Al", "12k", 0.196, 0.392, 0.061]]}}, "measured": ["Measured at an unlisted temperature: a = 7.656 Å and c = 7.539 Å (Bradley and Cheng, Zeitschrift für Kristallographie, 1938; COD 1010445). Cells that old were often given in kX units, and so may be 0.2% too short. The relaxed volume is 1.9% smaller. In the measured cell, the relaxed fractional coordinates put every atom within 0.03 Å of its measured place."], "notes_on_the_results": {"notes": ["Relaxed Co₂Al₅: space group P6_3/mmc, 28 atoms in the primitive cell, 13.41 Å³ per atom, 4.47 g/cm³", "Neighbours: Co1 has 9 Al (6 at 2.32 and 3 at 2.62 Å). Co2 has 10 Al at 2.39 to 2.66 Å and 2 Co at 2.89 Å [icosahedron]. Al1 has 6 Co at 2.51 Å and 6 Al at 2.59 Å [icosahedron]. Al2 has 3 Co (2 at 2.39 and 1 at 2.62 Å) and 10 Al (4 at 2.72, 4 at 2.95 and 2 at 3.07 Å). Al3 has 4 Co (1 at 2.32, 1 at 2.50 and 2 at 2.66 Å) and 8 Al at 2.59 to 2.95 Å.", "Formation energy: −0.400 eV per atom, from ferromagnetic fcc Co (space group Fm-3m, lower in r²SCAN+rVV10 than its usual form) and fcc Al (space group Fm-3m).", "Magnetism: no moments. No lower state came from starting with parallel or opposed spins.", "Band gap (r²SCAN+rVV10): none, so it is a metal. The density of states at the Fermi level, averaged over about 0.1 eV, is 0.12 per eV per atom."]}, "run_times": {"this_calculation": ["The learned potential PET-OMat, first guess at the structure, which DFT may not use (28 atoms): 12 s on 4 vCPUs (AMD EPYC).", "r²SCAN+rVV10 single point (28 atoms, 3×3×3 k-mesh, spin-polarised): 49 s on 4 vCPUs (Intel Xeon).", "r²SCAN+rVV10 single point, 10 runs: from 5 s (28 atoms, 180 k-points, light settings) to 74 s (56 atoms, 90 k-points, spin-polarised, light settings) on 16 vCPUs, summing to 3.6 min.", "r²SCAN+rVV10 relaxation (28 atoms, 5×5×5 k-mesh, 7 steps): 9 s on 16 vCPUs (AMD EPYC).", "r²SCAN+rVV10 single point with band energies (28 atoms, 150 k-points, bands at 80 k-points): 13 s on 16 vCPUs (AMD EPYC).", "Together these used 68 vCPU-minutes."]}}